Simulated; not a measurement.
{"formula": "InSe", "space_group": "R3m", "property": "a dopant's or impurity's charge states, levels and formation energy", "of": {"defect": "Te on Se's site", "site": ["Se", "3a", 0, 0, 0.4938]}, "series": ["Guests on Se's site in InSe (R3m)", "Te on Se's site in different crystals"], "results": {"r²SCAN+rVV10": {"method": {"name": "r²SCAN+rVV10 supercell at one k-point, searched from several starting structures in PBEsol, corrected for its size, and set against HSE06's band edges, with the energies of the states that are stable or nearly so from a larger supercell of 128 atoms at four k-points", "program": "VASP 6.6.1 for the supercells and the alignment of the band edges, and our DFT code for the host's permittivities, gap in HSE06 and competing phases, with our own scripts for the search, the relaxations and the size correction", "known_error": "As it's run here, against 16 measured levels of s and p elements on a site (12 in Si or Ge), this method was 0.09 eV off on average, or 7% of the gap (34% at worst), where guessing mid-gap is 31% off. That passed our mark. It gave no value for 2 more. The tests of the method as it's run here weren't blind: the calculation, and our rules for which values count, were refined after results on those cases had been seen, though nothing was fitted to them. Formation energies were checked only for 8 interstitial 3d metals in Si, and were 0.43 eV (16%) from measured ones on average, and mostly too low.", "formation_energies": "They are VASP's, all shifted by under 0.01 eV, which is our DFT code's difference from it on single points at a charge of 0, each with its own elements. That is because VASP's PAW files here are lighter."}, "values": {"host_band_gap_in_HSE06_eV": 1.16, "stable_charges": [0], "transition_levels": [], "formation_energy_with_fermi_level_at_valence_band_top_eV": {"0": 0.09}, "formation_energy_with_fermi_level_in_mid_gap_eV": 0.09, "growth_for_these_energies": {"favours_the_defect": "most", "chemical_potentials_from_elements_at_0_K_eV": {"Te": -0.88, "Se": -1.31}, "in_equilibrium_with": ["solid InTe (structure by analogy)"]}}, "bader_charges": {"method": "Bader's partition of r²SCAN+rVV10's density in our DFT code, on VASP's structures and spins, in units of e. They are usually much smaller than formal charges.", "by_the_cell's_charge": {"0": {"guest": -0.51, "atom_that_it_replaces": -0.77, "nearest_neighbours": [{"element": "In", "count": 3, "mean_charge": 0.69, "in_the_perfect_crystal": 0.77}]}}}, "second_code": {"method": "Our DFT code repeated the stable states in r²SCAN+rVV10 as single points on VASP's structures and spins, with its own PAW files and its own energies of the elements. It then searched each for a lower electronic state, with the spin free and the atoms held. The structures, the band edges, any change in a larger supercell and any hydrogen-like estimate are taken from the first calculation, so those aren't checked.", "formation_energy_from_the_elements_in_mid_gap": {"VASP_eV": 0.53, "dft_eV": 0.52, "difference_as_percent": -0.6}, "search_by_charge": {"0": "It found no state more than 0.05 eV lower."}}}, "HSE06": {"method": {"name": "HSE06 supercell at one k-point, with the atoms relaxed from where r²SCAN+rVV10 left them after a search in PBEsol, and corrected for its size, with r²SCAN+rVV10's changes of energy in a larger supercell of 128 atoms at four k-points", "program": "Our DFT code, after the semilocal runs in VASP 6.6.1, with our own scripts for the search, the relaxations and the size correction", "known_error": "As it's run here, against 18 measured levels of s and p elements on a site (13 in Si or Ge), this method was 0.08 eV off on average, or 9% of the gap (36% at worst), and mostly too high, where guessing mid-gap is 32% off. That passed our mark. The tests of the method as it's run here weren't blind: the calculation, and our rules for which values count, were refined after results on those cases had been seen, though nothing was fitted to them."}, "values": {"host_band_gap_eV": 1.15, "stable_charges": [0], "transition_levels": []}}, "DD-RSH-CAM": {"method": {"name": "DD-RSH-CAM supercell at one k-point, with the atoms relaxed from where r²SCAN+rVV10 left them after a search in PBEsol, and corrected for its size, with r²SCAN+rVV10's changes of energy in a larger supercell of 128 atoms at four k-points", "program": "Our DFT code, after the semilocal runs in VASP 6.6.1, with our own scripts for the search, the relaxations and the size correction", "known_error": "As it's run here, against 16 measured levels of s and p elements on a site (13 in Si or Ge), this method was 0.10 eV off on average, or 10% of the gap (42% at worst), and mostly too high, where guessing mid-gap is 31% off. That passed our mark. It gave no value for 2 more. The tests of the method as it's run here weren't blind: the calculation, and our rules for which values count, were refined after results on those cases had been seen, though nothing was fitted to them."}, "values": {"host_band_gap_eV": 1.45, "stable_charges": [0], "transition_levels": []}}}, "agreement": "The functionals r²SCAN+rVV10, HSE06 and DD-RSH-CAM agree that this defect stays neutral, with no donor or acceptor level. These results aren't independent: the hybrids start from r²SCAN+rVV10's structures and spins, or from each other's, and try no other charge, and r²SCAN+rVV10 takes HSE06's band edges.", "formation_energy_from_the_elements_in_mid_gap": {"about": "The guest comes from its element at 0 K, and any atom that it replaces returns to its own, so no compound limits their chemical potentials. The Fermi level is in the middle of HSE06's gap, and each method has its own lowest charge there. The elements have r²SCAN's structures and magnetic orders in each method, but for weak moments and moves worth under 0.05 eV, and any change that r²SCAN found in a larger supercell is added in each. Unless it's noted otherwise, the r²SCAN and rev-vdW-DF2 values are VASP's, shifted by our DFT code's difference from it on single points in r²SCAN. The HSE06 value comes from the same code and supercells as its levels, with no dispersion forces. The rev-vdW-DF2 value comes from single points in VASP on r²SCAN's structures and spins, at each charge within 0.5 eV of the lowest in r²SCAN. HSE06's and rev-vdW-DF2's formation energies haven't been checked against measurements.", "r²SCAN+rVV10": {"program": "VASP, shifted towards our DFT code", "charge": 0, "energy_eV": 0.52}, "HSE06": {"program": "our DFT code", "charge": 0, "energy_eV": 0.52, "by_charge_with_fermi_level_at_valence_band_top_eV": {"0": 0.52}}, "rev-vdW-DF2": {"program": "VASP, shifted towards our DFT code", "charge": 0, "energy_eV": 0.51}, "agreement": {"on_the_sign": "they agree", "spread_eV": 0.01, "spread_as_percent_of_the_mean_size": 2}}, "explaining_quantities": {"about": "These are for the first supercell, and the charges that came out stable, except those whose energy is only an estimate. Each functional relaxes from the last one's structure, and stops once it's predicted to gain under 8 meV more (16 in r²SCAN, after its first step), so distances may be a few hundredths of an Å off its own minimum, or still the last one's. One k-point can split bonds that should be equal, by as much as 6% for a soft centre in a narrow gap, and so a splitting of that size doesn't show a real distortion. A guest's move off its site may be false too. Orbitals are Kohn–Sham ones at the supercell's one k-point, which misses the band edges, and count from that functional's own valence-band top with no correction for the cell's charge, so they aren't transition levels. The nearest atoms needn't all be bonded.", "host_band_edges_on_r²SCAN+rVV10's_structure_with_the_mean_potentials_aligned": {"r²SCAN+rVV10": {"valence_band_top_eV": 0.0, "conduction_band_bottom_eV": 0.79}, "HSE06": {"valence_band_top_eV": -0.2, "conduction_band_bottom_eV": 0.96}}, "host_static_permittivity_in_r²SCAN_principal_values": [7.6, 10.7, 10.7], "r²SCAN+rVV10": {"moments_and_shares": "within VASP's atomic spheres", "nearest_atoms_of_the_replaced_atom_Å": {"In": [2.65, 2.65, 2.65]}, "by_charge": {"0": {"no_atom_moved_in_this_functional": true, "nearest_atoms_Å": {"In": [2.81, 2.81, 2.81]}, "guest_off_its_site_Å": 0.19, "largest_move_of_a_host_atom_Å": 0.07, "the_cell's_moment_μB": 0, "highest_filled_orbital": {"eV": -0.12, "percent_on_the_guest": 4}, "lowest_empty_orbital": {"eV": 1.65, "percent_on_the_guest": 2}}}}, "HSE06": {"moments_and_shares": "Hirshfeld's and Voronoi's, in our DFT code", "nearest_atoms_of_the_replaced_atom_Å": {"In": [2.64, 2.64, 2.64]}, "by_charge": {"0": {"no_atom_moved_in_this_functional": true, "nearest_atoms_Å": {"In": [2.79, 2.8, 2.8]}, "guest_off_its_site_Å": 0.19, "largest_move_of_a_host_atom_Å": 0.07, "the_cell's_moment_μB": 0, "highest_filled_orbital": {"eV": -0.12, "percent_on_the_guest": 4}, "lowest_empty_orbital": {"eV": 2.08, "percent_on_the_guest": 2}}}}, "DD-RSH-CAM": {"moments_and_shares": "Hirshfeld's and Voronoi's, in our DFT code", "nearest_atoms_of_the_replaced_atom_Å": {"In": [2.64, 2.64, 2.64]}, "by_charge": {"0": {"no_atom_moved_in_this_functional": true, "nearest_atoms_Å": {"In": [2.8, 2.8, 2.8]}, "guest_off_its_site_Å": 0.19, "largest_move_of_a_host_atom_Å": 0.07, "the_cell's_moment_μB": 0, "highest_filled_orbital": {"eV": -0.15, "percent_on_the_guest": 4}, "lowest_empty_orbital": {"eV": 2.35, "percent_on_the_guest": 2}}}}}, "structure": {"host": {"relaxed_in": "r²SCAN+rVV10", "relaxed_by": "our DFT code", "cell": {"a": 4.019, "c": 25.252}, "sites": [["In", "3a", 0, 0, 0], ["In", "3a", 0, 0, 0.1103], ["Se", "3a", 0, 0, 0.2832], ["Se", "3a", 0, 0, 0.4938]], "starting_structure": "a calculated one from the Materials Project"}, "defect_in_r²SCAN+rVV10": {"supercell_vectors_Å": [[-8.038, 2.32, -8.417], [-2.01, -8.122, -8.417], [-10.048, 1.16, 8.417]], "the_16_nearest_atoms_from_the_guest_by_charge_Å": {"0": [["In", -0.01, -2.39, -1.47], ["In", 2.06, 1.21, -1.48], ["In", -2.07, 1.19, -1.48], ["Se", 2.01, 1.17, 2.9], ["Se", -0.01, -2.33, 2.9], ["Se", -2.03, 1.17, 2.9], ["Se", 2.02, -3.49, -0.18], ["Se", 4.04, 0.01, -0.19], ["Se", -2.03, 3.5, -0.19], ["Se", -4.06, 0.0, -0.19], ["Se", -2.03, -3.51, -0.19], ["Se", 2.02, 3.52, -0.18], ["In", -0.01, 2.32, 4.16], ["In", 2.0, -1.16, 4.17], ["In", -2.02, -1.16, 4.17], ["In", 4.01, -2.31, -1.46]]}}}, "notes": {"on all the methods": ["Charges from +2 to −2 were calculated, in a supercell of 48 atoms whose images lie 11.9 Å apart. There, at one mean-value k-point, away from Γ, VASP relaxed 36 defect structures with PBEsol, and then, with r²SCAN+rVV10, the best at each charge that the defect held. A relaxation stops, often at its first step in the second functional, once it is predicted to gain under 4 meV more in the first or 8 meV in the second (16 after its first step), and that gain is counted. One that runs out of steps may have up to 50 meV left. The size correction (after Kumagai and Oba) uses a static permittivity of 7.6 to 10.7 by axis. Of the structures in PBEsol, 4 began from random distortions on the reported site, at a charge of 0. Where PBEsol left other forms near the best there, the lowest few were relaxed in r²SCAN+rVV10 too. That stage found no clearly lower state that is counted. Each of two sites of Se had its own search through the charges. The numbers here are for the site Se2, on which the defect costs least in r²SCAN+rVV10, to within 0.1 eV, in mid-gap.", "The levels on the other site are only for information, and are from r²SCAN+rVV10's energies in the first supercell, counted from HSE06's valence-band top. On Se1 it costs 0.01 eV more in mid-gap, and has no level in the gap.", "An electron that might trap itself beside it wasn't sought.", "Only the nearest neighbours are listed, so longer bonds may be left out.", "An element's sites are numbered in the order in which the structure lists them.", "Every value leaves out spin–orbit coupling, which in r²SCAN+rVV10 narrows the host's gap by 0.02 eV (3%).", "The host was relaxed with its symmetry kept. On a coarser k-mesh that both codes took, VASP's gap with the supercell's PAW files differs from our DFT code's in HSE06 by −0.017 eV (−1.5%), and in DD-RSH-CAM by −0.008 eV (−0.5%).", "DD-RSH-CAM's share of exact exchange comes from the electronic permittivity in r²SCAN, and wasn't made self-consistent. Fitted to the screening in the random-phase approximation on r²SCAN's bands, its inverse range is 1.18 Å⁻¹.", "The search can still miss a lower structure. In 91 settled defects of a random sample, twelve further random starting structures at each charge that they held lowered the least energy at some Fermi level by over 0.1 eV in 11, in r²SCAN's first supercell. The median of those falls was 0.4 eV (17% of the gap), and the largest 1.9 eV. Counting unstable charges too, 27 of 424 states fell by over 0.1 eV. This record's values include no such further random structures.", "To scale any error here, 0.1 eV is 8.7% of this crystal's gap in HSE06. The tests and other runs of ours that the methods' notes cite mostly used earlier builds of the programs."], "on r²SCAN+rVV10": ["Aligned by the mean electrostatic potential, HSE06's valence-band top lies 0.20 eV below r²SCAN+rVV10's, and its conduction-band bottom 0.17 eV above r²SCAN+rVV10's, whose gap is 0.79 eV with the supercell's settings. Unless it is said below, a deep level stays put while those edges move, so its depth changes by that edge's shift.", "With r²SCAN+rVV10, VASP also relaxed the states that are stable or nearly so in a larger supercell, of 128 atoms whose images lie 16.1 Å apart, and corrected them likewise. That changed their energies by −0.01 eV at 0. In that cell they and the perfect crystal were last relaxed with four k-points in place of one, which by itself changed their energies by up to 0.01 eV. The results include those changes, while the structures are the first cell's. Any other charge takes the change of the nearest one that was repeated. Counting from the valence-band top, the first cell alone gave no level in the gap.", "The defect is neutral at every Fermi level, with no level in the gap.", "At a charge of 0, it has 3 In at 2.81 Å, where Se had 3 In at 2.64 Å.", "With the Fermi level at the valence-band top, the formation energy is 3.96 eV at a charge of −2. By these runs that charge is never stable, and in a larger cell the defect may not keep it.", "The chemical potentials rest on energies at 0 K in r²SCAN+rVV10, by our DFT code, of the elements, the host and any competing phases, each relaxed within its symmetry and searched for lower magnetic states in small cells. Those phases were picked from lists of known and predicted crystals by earlier calculations and learned potentials' estimates, so one may have been missed. Unmeasured cells that seem to be only the host with a little of the guest weren't counted.", "The formation energy depends only on the difference between the two chemical potentials, and other pairs may give the same."], "on HSE06": ["Our DFT code then relaxed the perfect cell and two of the defect's structures in HSE06, on the same lattice but without dispersion forces. The perfect cell's atoms moved by up to 0.02 Å, which gained 0.04 eV, and the defect's structures were given the same moves beforehand. The valence-band top and the gap of 1.15 eV are HSE06's by our DFT code for the crystal's own cell, whose atoms were relaxed likewise, but on a k-mesh and with its symmetry kept. That narrowed the gap by 0.01 eV.", "At each structure's end our DFT code searched for a lower electronic state, with the net spin free. The atoms were held in that search, so it can miss a state that is lower only once they have moved. For the states that count it found none more than 0.03 eV lower.", "With r²SCAN+rVV10, VASP also relaxed the states that are stable or nearly so in a larger supercell, of 128 atoms whose images lie 16.1 Å apart, and corrected them likewise. That changed their energies by −0.01 eV at 0. In that cell they and the perfect crystal were last relaxed with four k-points in place of one, which by itself changed their energies by up to 0.01 eV. HSE06 wasn't run in that cell, and its energies at those charges are given the same changes. Any other charge takes the change of the nearest one that was repeated.", "The defect is neutral at every Fermi level, with no level found in the gap. No positive state was found to be stable in the gap. No negative state was found to be stable in the gap.", "Counting from the valence-band top, the study from r²SCAN+rVV10's energies, in HSE06's gap of 1.16 eV on r²SCAN's structure, has no level in the gap.", "At a charge of 0, it has 3 In at 2.80 Å, where Se had 3 In at 2.63 Å.", "The defect's own relaxation in HSE06 gained 0.00 eV at 0 and 0.01 eV at −2."], "on DD-RSH-CAM": ["Our DFT code then relaxed the perfect cell and two of the defect's structures in DD-RSH-CAM, on the same lattice but without dispersion forces. The perfect cell's atoms moved by up to 0.01 Å, which gained 0.04 eV, and the defect's structures were given the same moves beforehand. The valence-band top and the gap of 1.45 eV are DD-RSH-CAM's by our DFT code for the crystal's own cell, whose atoms were relaxed likewise, but on a k-mesh and with its symmetry kept. That narrowed the gap by 0.03 eV. DD-RSH-CAM's share of exact exchange falls from 100% at short range to 14% at long range, which is the inverse of the crystal's electronic permittivity, and is half way between at 0.4 Å.", "At each structure's end our DFT code searched for a lower electronic state, with the net spin free. The atoms were held in that search, so it can miss a state that is lower only once they have moved. For the states that count it found none more than 0.03 eV lower.", "With r²SCAN+rVV10, VASP also relaxed the states that are stable or nearly so in a larger supercell, of 128 atoms whose images lie 16.1 Å apart, and corrected them likewise. That changed their energies by −0.01 eV at 0. In that cell they and the perfect crystal were last relaxed with four k-points in place of one, which by itself changed their energies by up to 0.01 eV. DD-RSH-CAM wasn't run in that cell, and its energies at those charges are given the same changes. Any other charge takes the change of the nearest one that was repeated.", "The defect is neutral at every Fermi level, with no level found in the gap. No positive state was found to be stable in the gap. No negative state was found to be stable in the gap.", "Counting from the valence-band top, the study from r²SCAN+rVV10's energies, in HSE06's gap of 1.2 eV, has no level in the gap.", "At a charge of 0, it has 3 In at 2.80 Å, where Se had 3 In at 2.63 Å.", "The defect's own relaxation in DD-RSH-CAM gained 0.00 eV at 0 and 0.01 eV at −2."]}, "run_times": ["HSE06 single point, with a search for lower states, in our DFT code (48 atoms): 154 s on 8 vCPUs (AMD EPYC).", "HSE06 relaxation, with a search for lower states, in our DFT code, 3 runs (48 atoms): 122 to 263 s each on 8 vCPUs (AMD EPYC).", "HSE06 band edges of the host in our DFT code (4 atoms): 7 s on 16 vCPUs (AMD EPYC).", "HSE06 relaxation of the host's own cell in our DFT code (4 atoms): 19 s on 8 vCPUs (Intel Xeon).", "HSE06 band edges of the host in our DFT code (4 atoms): 14 s on 8 vCPUs (Intel Xeon).", "DD-RSH-CAM single point, with a search for lower states, in our DFT code (48 atoms): 212 s on 8 vCPUs (AMD EPYC).", "DD-RSH-CAM relaxation, with a search for lower states, in our DFT code, 3 runs (48 atoms): 170 to 297 s each on 8 vCPUs (AMD EPYC).", "DD-RSH-CAM band edges of the host in our DFT code (4 atoms): 10 s on 16 vCPUs (AMD EPYC).", "DD-RSH-CAM relaxation of the host's own cell in our DFT code (4 atoms): 23 s on 8 vCPUs (Intel Xeon).", "DD-RSH-CAM band edges of the host in our DFT code (4 atoms): 13 s on 8 vCPUs (AMD EPYC).", "HSE06 single point of a reference in our DFT code, 2 runs (3 atoms): 17 to 22 s each on 8 vCPUs (AMD EPYC).", "r²SCAN+rVV10 single point, with a search for lower states, in our DFT code, 2 runs (48 atoms): 53 to 58 s each on 8 vCPUs (AMD EPYC).", "r²SCAN+rVV10 single point of a reference in our DFT code, 2 runs (3 atoms): 3 to 18 s each on 8 vCPUs (AMD EPYC, Intel Xeon)."]}